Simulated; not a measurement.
{"formula": "C16H12NiO12", "space_group": "P-1", "property": "refractive index and optical absorption", "method": {"name": "r²SCAN+rVV10 by independent particles, moved to HSE06's gap, without excitons, local fields, phonons or spin–orbit coupling", "program": "dft", "known_error": "We have no test on magnets, and in our tests on 54 other crystals with direct gaps over 1.2 eV, it missed the refractive index measured below the gap by 3% on average."}, "notes": ["In a magnet one shift for all transitions is crude, and those within an ion's own shell, which colour many such crystals, are missing. Local fields would lower the index and the absorption most for light polarised perpendicular to its chains.", "The onsets share the error of HSE06's gap. In our tests on 44 magnetic insulators of 3d metals, HSE06 missed the measured gap, mostly an edge of absorption, by 0.7 eV on average, and was usually too wide.", "The remaining notes are on the crystal's structure and ground state.", "Without a U, the gap in r²SCAN+rVV10 of a compound with moments on an open d shell can be several times too narrow.", "r²SCAN+rVV10 can choose the wrong magnetic order, or give one to a crystal that really has none."], "caution": "The crystal's structure or ground state is in some doubt; see the notes after the results.", "values": {"refractive_index_at_long_wavelengths": 1.83, "electronic_permittivity": 3.33, "refractive_index_at_589_nm": 1.88, "refractive_index_at_589_nm_by_polarisation": {"at 45° from a": 1.53, "at 22° from b": 1.96, "at 40° from c": 2.11}, "birefringence_at_long_wavelengths": 0.502, "birefringence_at_589_nm": 0.58, "abbe_number": 19, "onset_of_direct_absorption_at_1_per_μm_eV": 3.57, "onset_above_band_gap_eV": 0.71, "onset_of_direct_absorption_at_10_per_μm_eV": 4.3, "direct_absorption_at_589_nm_per_μm": 0, "efficiency_of_an_ideal_solar_cell_0.5_μm_thick_by_direct_absorption_percent": 0.8}, "structure": {"cell": {"a": 4.904, "b": 6.287, "c": 12.21, "alpha": 76.31, "beta": 85.35, "gamma": 85.59}, "sites": [["Ni", "1a", 0, 0, 0], ["H", "2i", 0.091, 0.6109, 0.0666], ["H", "2i", 0.1274, 0.0904, 0.1835], ["H", "2i", 0.2717, 0.6537, 0.9552], ["H", "2i", 0.3509, 0.3461, 0.2209], ["H", "2i", 0.4046, 0.0267, 0.1206], ["H", "2i", 0.4252, 0.1065, 0.6583], ["C", "2i", 0.0513, 0.7851, 0.614], ["C", "2i", 0.0982, 0.5236, 0.4538], ["C", "2i", 0.1279, 0.3952, 0.3734], ["C", "2i", 0.2625, 0.6991, 0.4428], ["C", "2i", 0.3125, 0.3239, 0.8261], ["C", "2i", 0.3235, 0.4432, 0.2836], ["C", "2i", 0.4498, 0.7542, 0.3513], ["C", "2i", 0.4797, 0.624, 0.2722], ["O", "2i", 0.0507, 0.9081, 0.6769], ["O", "2i", 0.1906, 0.482, 0.8587], ["O", "2i", 0.2332, 0.7079, 0.0236], ["O", "2i", 0.2256, 0.1077, 0.1095], ["O", "2i", 0.2388, 0.8223, 0.5223], ["O", "2i", 0.2712, 0.1222, 0.8661]], "relaxed_in": "r²SCAN+rVV10", "starting_structure": "a measured one from the Crystallography Open Database"}, "ground_state": {"method": "r²SCAN+rVV10", "program": "dft", "energy_above_hull_meV_per_atom": 132, "magnetic_order": "ferromagnetic", "kind_of_order_is_decided_in_this_method": false}, "notes_on_the_results": {"notes": ["Every transition is moved up by 1.60 eV, which makes the least direct gap 3.38 eV, as in HSE06. The band gap in HSE06 is 2.86 eV, and without phonons nothing is absorbed between the two.", "The transition across r²SCAN+rVV10's least direct gap, at Γ, is forbidden or nearly so: its Kane energy 2|p|²/m is under 0.01 eV. The first transition at that point whose mean Kane energy is 1 eV or more lies 1.07 eV higher.", "Some polarisation reaches 1 per μm at 3.50 eV, and at 4.45 eV all of them do, a spread of 0.95 eV. The first polarisation lies at 29° from c and the last at 45° from a, 82° apart. In between, the strongest absorption falls back to 1.4 per μm, at 4.19 eV.", "Up to 10 eV, the mean ε₂, smoothed, has 5 peaks, of which the lowest in energy and the most prominent are 5.5 at 4.5 eV, 2.6 at 5.3 eV, 2.9 at 5.9 eV and 2.2 at 7.7 eV.", "Sunlight (AM1.5G) offers 2.7 mA/cm² above the band gap of 2.86 eV, of which a film 500 nm thick on a mirror, with no reflection at its front, absorbs 0.3 by direct transitions. With only the radiative loss of a perfect absorber with that gap, a film's efficiency would be 0.8%. With so indirect a gap a real film also absorbs with a phonon's help, as silicon does, and could be far more efficient.", "The remaining notes are on the crystal's structure and ground state.", "Its volume ends 7% smaller than in the measured structure from which it began. The calculation leaves out thermal and zero-point expansion.", "The magnetic order is undecided, since the lowest states are too close to rank with confidence."]}, "run_times": {"this_property": ["HSE06 single point with band energies (41 atoms, 24 k-points, bands at 5 k-points, spin-polarised): 81 s on 16 vCPUs (AMD EPYC).", "r²SCAN+rVV10 single point with independent-particle optics, 2 runs (41 atoms, 128 k-points, spin-polarised): 1.9 min (1 k-point for the optics, 58 empty bands) and 27 min (98 empty bands) on 16 vCPUs (AMD EPYC).", "Together these used 8.0 vCPU-hours."]}}